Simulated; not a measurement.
{"formula": "CaZn13", "space_group": "Fm-3c", "property": "Raman spectrum", "method": {"name": "harmonic modes at Γ, from force constants by perturbation theory in r²SCAN", "program": "The DFT code, with our own scripts for the modes and their symmetries", "known_error": "In our tests on 8 metals, half of 23 measured Raman lines were met within 2.1%, but three were 13 to 15% off."}, "notes": ["The lines' areas aren't calculated.", "The k-points can move a metal's low modes far: in our tests a denser mesh raised one by half in one metal, and made a large imaginary one real in another."], "caution": "Some of these results are doubtful; see the notes after them.", "structure": {"cell": {"a": 12.027}, "sites": [["Ca", "8a", 0.25, 0.25, 0.25], ["Zn", "8b", 0, 0, 0], ["Zn", "96i", 0, 0.1201, 0.1796]], "relaxed_in": "r²SCAN", "starting_structure": "a calculated one from the Materials Project"}, "values": {"lines_allowed_by_symmetry": 10, "strongest_line_cm-1": null, "strongest_line_percent_of_area": null, "strongest_line_efficiency_1e-9_per_cm_per_sr": null, "total_efficiency_1e-9_per_cm_per_sr": null, "lines": [{"frequency_cm-1": 74, "symmetry": "T2g", "kinetic_energy_and_motion": "Zn 100%"}, {"frequency_cm-1": 92, "symmetry": "Eg", "kinetic_energy_and_motion": "Zn 100%"}, {"frequency_cm-1": 100, "symmetry": "T2g", "kinetic_energy_and_motion": "Zn 100%"}, {"frequency_cm-1": 116, "symmetry": "Eg", "kinetic_energy_and_motion": "Zn 100%"}, {"frequency_cm-1": 131, "symmetry": "T2g", "kinetic_energy_and_motion": "Zn 100%"}, {"frequency_cm-1": 159, "symmetry": "A1g", "kinetic_energy_and_motion": "Zn 100%"}, {"frequency_cm-1": 186, "symmetry": "Eg", "kinetic_energy_and_motion": "Zn 100%"}, {"frequency_cm-1": 207, "symmetry": "A1g", "kinetic_energy_and_motion": "Zn 100%"}, {"frequency_cm-1": 215, "symmetry": "T2g", "kinetic_energy_and_motion": "Zn 100%"}, {"frequency_cm-1": 235, "symmetry": "Eg", "kinetic_energy_and_motion": "Zn 100%"}], "optical_modes_by_where_symmetry_allows_them": {"Raman": "2A1g + 4Eg + 4T2g", "infrared": "6T1u", "neither Raman nor infrared": "A1u + 2A2g + A2u + 2Eu + 5T1g + 6T2u"}}, "ground_state": {"method": "r²SCAN", "program": "dft", "energy_above_hull_meV_per_atom": 4, "magnetic_order": "none"}, "notes_on_the_results": {"notes": ["In r²SCAN the crystal has no gap, so any laser would be in resonance.", "A separate calculation of its harmonic spectrum, by frozen waves, found no imaginary mode at its own wavevectors."]}, "run_times": {"this_property": ["r²SCAN DFPT Γ-point phonons with their ground state (28 atoms, 6×6×6 k-mesh): 54 min on 16 vCPUs (AMD EPYC)."]}}